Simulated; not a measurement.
{"formula": "CaAuAl4", "space_group": "Cmcm", "property": "optical response and colour of a metal", "method": {"name": "r²SCAN", "program": "dft", "known_error": "In our tests on 21 metals, its reflectance near 633 nm missed the measured one by 4 percentage points in the median, but by 19 to 28 in copper, TiN and AuAl₂, and in an earlier test by 38 in VN."}, "notes": ["The spectrum is that of independent particles, without local fields or spin–orbit coupling. The free electrons' damping isn't calculated, but taken as 0.1 eV. The transitions between bands are smeared by 0.1 eV, and their lifetimes, which would smooth peaks and dips, are left out.", "A reflectance is a flat surface's at normal incidence, and the colour is that of its mirror reflection in daylight. They and ε are means over polarisations. The film is free-standing and has that mean ε, and the sunlight is AM1.5G. The sphere is far smaller than the wavelength, and a value for a range is a mean over photon energy. The dip is the lowest clear local minimum from 390 to 750 nm, and its place is only rough.", "The lowest plasmon is taken as the first energy at which ε₁ rises through zero with an ε₂ under 2, or under 5 if that zero is sharp. The strongest peak of energy loss can lie far higher. Over 8 eV ε₁ often grazes zero, so the plasmon can be many eV wide, and another zero could have counted. Its energy hasn't been tested against measurement."], "structure": {"cell": {"a": 4.237, "b": 15.651, "c": 6.945}, "sites": [["Ca", "4c", 0, 0.3776, 0.25], ["Au", "4c", 0, 0.7272, 0.25], ["Al", "4a", 0, 0, 0], ["Al", "4c", 0, 0.5658, 0.25], ["Al", "8f", 0, 0.1779, 0.054]], "relaxed_in": "r²SCAN", "starting_structure": "a calculated one from the Alexandria database"}, "values": {"unscreened_plasma_energy_of_free_electrons_eV": 4.77, "least_unscreened_plasma_energy_over_polarisations_eV": 3.19, "polarisation_of_plasmon_and_onset": "along a", "lowest_plasmon_eV": 14.28, "interband_onset_eV": null, "reflectance_percent": {"450 nm": 64, "550 nm": 62, "633 nm": 61, "650 nm": 61}, "permittivity_at_633_nm": {"ε1": -1.6, "ε2": 29}, "dip_in_reflectance": {"wavelength_nm": 720, "reflectance_percent": 60}, "interband_ε2": {"0.5 eV": 59, "0.75 eV": 52, "1 eV": 34, "1.25 eV": 30, "1.5 eV": 27, "2 eV": 29, "3 eV": 17, "5 eV": 4.5}, "plasmonic_quality_−ε1/ε2_at_633_nm": 0.05, "colour_CIELAB": {"L*": 83, "a*": 1, "b*": -2, "C*": 2}, "sunlight_absorbed_by_an_opaque_piece_percent": 35, "daylight_through_a_10_nm_film_percent": 16, "width_of_hyperbolic_range_eV": 0.0, "absorption_of_a_small_sphere_in_water_um2_per_um3": {"400 to 700 nm": 11, "700 to 1350 nm": 4.5}, "mean_interband_ε2_from_800_to_2500_nm": 40}, "ground_state": {"method": "r²SCAN", "program": "dft", "energy_above_hull_meV_per_atom": 56, "magnetic_order": "none"}, "notes_on_the_results": {"notes": ["The free electrons' plasma energy is 4.77 eV (5.8 along a, 3.2 along b and 5.0 along c). The plasmon is given for light polarised along a, where the crystal conducts best. With the transitions between bands, the lowest plasmon lies at 14.28 eV, where that polarisation's ε₁ rises through zero and ε₂, with the free electrons' part, is 0.48.", "For light polarised along a, the ε₂ of the transitions between bands is already over 1 at 0.3 eV, the lowest energy that is looked at, so no onset is given. A clear window, in which it stays under 1 just above the plasmon, is looked for only where the plasmon lies under 5 eV.", "At 633 nm, by axis, ε is −4.2 + 22i along a, 3.9 + 35i along b and −4.6 + 31i along c. Depending on the polarisation, it reflects 59% along a, 61% along b and 63% along c, a contrast of 4 points.", "The absorption of a small sphere of it in water has no strong, clear peak between 0.5 and 5 eV, but rises to 84 μm² per μm³ by 5 eV. The sphere's plasmon needs ε₁ near −3.5 and a small ε₂.", "From 0.43 eV to 2.09 eV, ε₁ is negative for one polarisation and positive for another. But to count as hyperbolic it has to be larger in size than ε₂ in both, and no such range is 0.05 eV wide. Within that stretch it comes nearest at 0.59 eV, where ε is −68 + 71i along a, 21 + 61i along b and −59 + 77i along c."]}, "run_times": {"this_property": ["r²SCAN single point with independent-particle optics (12 atoms, 320 k-points, 80-point k-mesh for the optics, 119 bands, k·p interpolation between the k-points): 2.1 min on 4 vCPUs (AMD EPYC)."]}}